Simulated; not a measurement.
{"series": "Ions by the loss of Br from SiF₃₋ₙBrₙ, in the gas", "what_changes": "the number of F ligands that Br replaces, n", "about": "These values are gathered from the members' own records, and the series may have further members that aren't given here. A pair of members is compared in the methods that have both. The methods disagree on it if two put it in opposite orders, each by more than any stated margin, and it's otherwise too close to tell if one is within that margin. Signs are counted likewise. A percentage is null where the mean size is within the margin. Agreement between methods doesn't show that they're right.", "quantities": [{"quantity": "the threshold at 0 K of dissociative attachment, with the electron on what is lost, in eV", "methods_and_checks": ["A threshold is the least energy that an electron has to bring for the parts at rest, with no barrier or resonance calculated, and a negative one means that the step gives out energy. Single points in PySCF, in a triple-zeta basis with diffuse functions (quadruple zeta for CCSD(T)), on ωB97X-D3(BJ) structures, with a shared spin–orbit shift and, unless the value is vertical, zero-point energy. A member may never have been made. Each ion has the lowest form that any start reached. Other isomers weren't searched for, and may lie lower. Thresholds of attachment aren't checked against measurements."], "members": [{"member": "e⁻ + SiF2Br → SiF2 + Br⁻", "ωB97M-V": -1.54, "PBE0-D3(BJ)": -1.14, "r²SCAN-D4": -1.01, "B2GP-PLYP-D3(BJ)": -1.3, "CCSD(T)": -1.41}, {"member": "e⁻ + SiFBr2 → SiFBr + Br⁻", "ωB97M-V": -1.37, "PBE0-D3(BJ)": -1.0, "r²SCAN-D4": -0.9, "B2GP-PLYP-D3(BJ)": -1.14, "CCSD(T)": -1.26}, {"member": "e⁻ + SiBr3 → SiBr2 + Br⁻", "ωB97M-V": -1.24, "PBE0-D3(BJ)": -0.9, "r²SCAN-D4": -0.84, "B2GP-PLYP-D3(BJ)": -1.03, "CCSD(T)": -1.16}], "agreement": {"margin": 0.05, "all methods": {"on_each_member's_sign": {"agree": 3, "disagree": 0}, "on_each_pair's_order": {"agree": 3, "disagree": 0}}, "PBE0-D3(BJ) against ωB97M-V": {"on_each_member's_sign": {"agree": 3, "disagree": 0}, "on_each_pair's_order": {"agree": 3, "disagree": 0}, "mean_difference": 0.37, "mean_absolute_difference_as_percent_of_the_mean_size": 26.7, "mean_absolute_difference_in_changes_between_members_as_percent_of_their_mean_size": 20.0}, "r²SCAN-D4 against ωB97M-V": {"on_each_member's_sign": {"agree": 3, "disagree": 0}, "on_each_pair's_order": {"agree": 3, "disagree": 0}, "mean_difference": 0.467, "mean_absolute_difference_as_percent_of_the_mean_size": 33.7, "mean_absolute_difference_in_changes_between_members_as_percent_of_their_mean_size": 43.3}, "B2GP-PLYP-D3(BJ) against ωB97M-V": {"on_each_member's_sign": {"agree": 3, "disagree": 0}, "on_each_pair's_order": {"agree": 3, "disagree": 0}, "mean_difference": 0.227, "mean_absolute_difference_as_percent_of_the_mean_size": 16.4, "mean_absolute_difference_in_changes_between_members_as_percent_of_their_mean_size": 10.0}, "CCSD(T) against ωB97M-V": {"on_each_member's_sign": {"agree": 3, "disagree": 0}, "on_each_pair's_order": {"agree": 3, "disagree": 0}, "mean_difference": 0.107, "mean_absolute_difference_as_percent_of_the_mean_size": 7.7, "mean_absolute_difference_in_changes_between_members_as_percent_of_their_mean_size": 16.7}}}, {"quantity": "the threshold at 0 K of dissociative ionisation, in eV", "methods_and_checks": ["A threshold is the least energy that an electron has to bring for the parts at rest, with no barrier or resonance calculated, and a negative one means that the step gives out energy. Single points in PySCF, in a triple-zeta basis with diffuse functions (quadruple zeta for CCSD(T)), on ωB97X-D3(BJ) structures, with a shared spin–orbit shift and, unless the value is vertical, zero-point energy. A member may never have been made. Each ion has the lowest form that any start reached. Other isomers weren't searched for, and may lie lower. The check that follows covers only the members that are marked as within it. On 16 measured thresholds of dissociative ionisation (of halomethanes, three hydrides and three carbonyls), ωB97M-V is off by a mean of 0.25 eV (2.1%), which passes the limit of 3% that was set beforehand, as do its trends."], "members": [{"member": "e⁻ + SiF2Br → SiF2⁺ + Br + 2 e⁻", "ωB97M-V": 12.48, "PBE0-D3(BJ)": 12.73, "r²SCAN-D4": 12.76, "B2GP-PLYP-D3(BJ)": 12.57, "CCSD(T)": 12.62}, {"member": "e⁻ + SiFBr2 → SiFBr⁺ + Br + 2 e⁻", "ωB97M-V": 11.75, "PBE0-D3(BJ)": 11.98, "r²SCAN-D4": 12.02, "B2GP-PLYP-D3(BJ)": 11.84, "CCSD(T)": 11.87}, {"member": "e⁻ + SiBr3 → SiBr2⁺ + Br + 2 e⁻", "ωB97M-V": 11.27, "PBE0-D3(BJ)": 11.47, "r²SCAN-D4": 11.48, "B2GP-PLYP-D3(BJ)": 11.35, "CCSD(T)": 11.37}], "agreement": {"margin": 0.05, "all methods": {"on_each_member's_sign": {"agree": 3, "disagree": 0}, "on_each_pair's_order": {"agree": 3, "disagree": 0}}, "PBE0-D3(BJ) against ωB97M-V": {"on_each_member's_sign": {"agree": 3, "disagree": 0}, "on_each_pair's_order": {"agree": 3, "disagree": 0}, "mean_difference": 0.227, "mean_absolute_difference_as_percent_of_the_mean_size": 1.9, "mean_absolute_difference_in_changes_between_members_as_percent_of_their_mean_size": 4.1}, "r²SCAN-D4 against ωB97M-V": {"on_each_member's_sign": {"agree": 3, "disagree": 0}, "on_each_pair's_order": {"agree": 3, "disagree": 0}, "mean_difference": 0.253, "mean_absolute_difference_as_percent_of_the_mean_size": 2.1, "mean_absolute_difference_in_changes_between_members_as_percent_of_their_mean_size": 5.8}, "B2GP-PLYP-D3(BJ) against ωB97M-V": {"on_each_member's_sign": {"agree": 3, "disagree": 0}, "on_each_pair's_order": {"agree": 3, "disagree": 0}, "mean_difference": 0.0867, "mean_absolute_difference_as_percent_of_the_mean_size": 0.7, "mean_absolute_difference_in_changes_between_members_as_percent_of_their_mean_size": 0.8}, "CCSD(T) against ωB97M-V": {"on_each_member's_sign": {"agree": 3, "disagree": 0}, "on_each_pair's_order": {"agree": 3, "disagree": 0}, "mean_difference": 0.12, "mean_absolute_difference_as_percent_of_the_mean_size": 1.0, "mean_absolute_difference_in_changes_between_members_as_percent_of_their_mean_size": 3.3}}}, {"quantity": "the threshold at 0 K of dissociative attachment, with the electron on what remains, in eV", "methods_and_checks": ["A threshold is the least energy that an electron has to bring for the parts at rest, with no barrier or resonance calculated, and a negative one means that the step gives out energy. Single points in PySCF, in a triple-zeta basis with diffuse functions (quadruple zeta for CCSD(T)), on ωB97X-D3(BJ) structures, with a shared spin–orbit shift and, unless the value is vertical, zero-point energy. A member may never have been made. Each ion has the lowest form that any start reached. Other isomers weren't searched for, and may lie lower. Thresholds of attachment aren't checked against measurements."], "members": [{"member": "e⁻ + SiF2Br → SiF2⁻ + Br", "ωB97M-V": 1.49, "PBE0-D3(BJ)": 1.67, "r²SCAN-D4": 1.82, "B2GP-PLYP-D3(BJ)": 1.67, "CCSD(T)": 1.6}, {"member": "e⁻ + SiFBr2 → SiFBr⁻ + Br", "ωB97M-V": 1.03, "PBE0-D3(BJ)": 1.21, "r²SCAN-D4": 1.33, "B2GP-PLYP-D3(BJ)": 1.18, "CCSD(T)": 1.09}, {"member": "e⁻ + SiBr3 → SiBr2⁻ + Br", "ωB97M-V": 0.65, "PBE0-D3(BJ)": 0.81, "r²SCAN-D4": 0.9, "B2GP-PLYP-D3(BJ)": 0.78, "CCSD(T)": 0.65}], "agreement": {"margin": 0.05, "all methods": {"on_each_member's_sign": {"agree": 3, "disagree": 0}, "on_each_pair's_order": {"agree": 3, "disagree": 0}}, "PBE0-D3(BJ) against ωB97M-V": {"on_each_member's_sign": {"agree": 3, "disagree": 0}, "on_each_pair's_order": {"agree": 3, "disagree": 0}, "mean_difference": 0.173, "mean_absolute_difference_as_percent_of_the_mean_size": 16.4, "mean_absolute_difference_in_changes_between_members_as_percent_of_their_mean_size": 2.4}, "r²SCAN-D4 against ωB97M-V": {"on_each_member's_sign": {"agree": 3, "disagree": 0}, "on_each_pair's_order": {"agree": 3, "disagree": 0}, "mean_difference": 0.293, "mean_absolute_difference_as_percent_of_the_mean_size": 27.8, "mean_absolute_difference_in_changes_between_members_as_percent_of_their_mean_size": 9.5}, "B2GP-PLYP-D3(BJ) against ωB97M-V": {"on_each_member's_sign": {"agree": 3, "disagree": 0}, "on_each_pair's_order": {"agree": 3, "disagree": 0}, "mean_difference": 0.153, "mean_absolute_difference_as_percent_of_the_mean_size": 14.5, "mean_absolute_difference_in_changes_between_members_as_percent_of_their_mean_size": 6.0}, "CCSD(T) against ωB97M-V": {"on_each_member's_sign": {"agree": 3, "disagree": 0}, "on_each_pair's_order": {"agree": 3, "disagree": 0}, "mean_difference": 0.0567, "mean_absolute_difference_as_percent_of_the_mean_size": 5.4, "mean_absolute_difference_in_changes_between_members_as_percent_of_their_mean_size": 13.1}}}]}